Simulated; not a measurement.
{"formula": "Bi4GeTe7", "space_group": "P-3m1", "property": "relaxed structure and ground state", "method": {"name": "PBE0", "program": "dft", "in_general": "The crystal is relaxed with density functional theory in a plane-wave PAW code, using PBE0, a hybrid functional with a quarter of exact exchange, with spin. DFT starts from a learned potential's guess (PET-MAD or PET-OMat) where that lies near the starting structure, and from the starting structure too where the guess goes far. A few collinear magnetic orders are tried wherever a moment survives, and the relaxation keeps the starting symmetry unless such an order lowers it. All this is at 0 K, for perfectly ordered crystals, without zero-point energy, spin–orbit coupling, a Hubbard U or long-range dispersion forces. Here r²SCAN relaxes each crystal first and searches its magnetic orders. PBE0 then relaxes it again on a coarser k-mesh, and its energy is corrected to the usual mesh by the change that r²SCAN shows between the two. In HSE06, where we tested it, that leaves an error of about 2 meV per atom in an insulator, and up to 20 in a metal. Where both functionals give a crystal no moments and a gap of over 0.15 eV, and r²SCAN shows that the coarser mesh displaces its structure, that is corrected in the same way.", "caveats": ["Here k is in the reciprocal axes of the conventional cell. PBE0 is meant for wide gaps. In our tests, those that it put under 5 eV were 0.5 eV too wide on average, though ZnO's and AgCl's were a little too narrow.", "Spin–orbit coupling, which is left out, may narrow this gap. In our tests on 266 insulators with bismuth, pooled over methods from PBE and r²SCAN to hybrids and G₀W₀, it took 0.45 eV off the gap in the median, and up to 1.7.", "The real crystal has Ge and Bi partly mixed. This is an ordered model of it."]}, "structure": {"cell": {"a": 4.36, "c": 25.331}, "sites": [["Bi", "2d", "1/3", "2/3", 0.1477], ["Bi", "2d", "1/3", "2/3", 0.4187], ["Ge", "1a", 0, 0, 0], ["Te", "1b", 0, 0, 0.5], ["Te", "2c", 0, 0, 0.2151], ["Te", "2d", "1/3", "2/3", 0.6488], ["Te", "2d", "1/3", "2/3", 0.9349]], "relaxed_in": "PBE0", "starting_structure": "a calculated one from the Materials Project", "before_relaxation": {"space_group": "P-3m1", "cell": {"a": 4.383, "c": 24.914}, "sites": [["Bi", "2d", "1/3", "2/3", 0.1505], ["Bi", "2d", "1/3", "2/3", 0.4173], ["Ge", "1a", 0, 0, 0], ["Te", "1b", 0, 0, 0.5], ["Te", "2c", 0, 0, 0.2199], ["Te", "2d", "1/3", "2/3", 0.652], ["Te", "2d", "1/3", "2/3", 0.9335]]}}, "values": {"volume_Å3_per_atom": 34.76, "density_g_per_cm3": 7.17, "formation_energy_eV_per_atom": -0.217, "band_gap_eV": 1.73, "least_direct_gap_eV": 1.78, "magnetic_order": "none"}, "notes_on_the_results": {"notes": ["Relaxed Bi₄GeTe₇: space group P-3m1, 12 atoms in the primitive cell, 34.76 Å³ per atom, 7.17 g/cm³", "Neighbours: Bi1 and Bi2 have 6 Te at 3.04 to 3.27 Å [BiTe₆ octahedron, angles 84 to 92°]. Ge has 6 Te at 3.01 Å [GeTe₆ octahedron]. Te1 has 6 Bi at 3.25 Å. Te2 and Te3 have 3 Bi at 3.04 Å. Te4 has 3 Ge at 3.01 Å and 3 Bi at 3.27 Å.", "The strongest bonds, judged by their lengths, form layers, and the shortest contact between those is Te–Te at 4.27 Å.", "Formation energy: −0.217 eV per atom, from rhombohedral Bi (space group R-3m), Ge (space group Fd-3m) and trigonal Te (space group P3_121).", "Magnetism: no moments.", "r²SCAN had relaxed the crystal to 34.77 Å³ per atom.", "Band gap (PBE0): 1.73 eV, indirect, from a point near k = (0.23, 0, 0) to A. The least direct gap is 1.78 eV, at A. Spin–orbit coupling, which is left out, may narrow this gap. In our tests on 266 insulators with bismuth, pooled over methods from PBE and r²SCAN to hybrids and G₀W₀, it took 0.45 eV off the gap in the median, and up to 1.7. On this structure r²SCAN's gap is 1.05 eV, and its least direct gap is 1.09 eV. Here k is in the reciprocal axes of the conventional cell. PBE0 is meant for wide gaps. In our tests, those that it put under 5 eV were 0.5 eV too wide on average, though ZnO's and AgCl's were a little too narrow."]}, "run_times": {"this_calculation": ["r²SCAN single point, 5 runs (12 atoms): from 7 s (25 k-points) to 20 s (200 k-points) on 4 vCPUs (AMD EPYC), summing to 64 s.", "r²SCAN relaxation, 2 runs (12 atoms): 12 s (25 k-points, 5 steps) and 13 s (27 k-points, 7 steps) on 4 vCPUs (AMD EPYC).", "r²SCAN relaxation, 2 runs (12 atoms): 13 s (200 k-points, 7 steps) and 14 s (144 k-points, 5 steps) on 16 vCPUs.", "PBE0 relaxation (12 atoms, 25 k-points, 7 steps): 2.3 min on 16 vCPUs (Intel Xeon).", "PBE0 single point (12 atoms, 25 k-points): 76 s on 16 vCPUs (Intel Xeon).", "r²SCAN single point with band energies, 3 runs (12 atoms, 27 k-points): from 11 s (bands at 15 k-points) to 17 s (bands at 32 k-points) on 4 vCPUs (AMD EPYC), summing to 41 s.", "PBE0 single point with band energies (12 atoms, 36 k-points, bands at 5 k-points): 2.1 min on 16 vCPUs (AMD EPYC).", "Together these used 1.8 vCPU-hours."]}}